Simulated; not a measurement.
{"formula": "U2OsAl3", "space_group": "P6_3/mmc", "property": "relaxed structure and formation energy", "method": {"name": "r²SCAN", "program": "dft", "known_error": "On compounds of Pa to Cm in our tests, with or without rVV10, it missed over 50 measured formation enthalpies by 0.07 to 0.08 eV per atom and 147 volumes by 2.2% on average."}, "notes": ["A learned potential took the relaxation's first steps, and DFT finished it. No distortion of lower symmetry was looked for, except any that an order of spins or orbitals brings, so the crystal may be unstable against one.", "The values with spin–orbit coupling rest on a further run, with no atom moved and the spins started along c. All the others leave it out. With Pa to Cm we haven't tested the coupling's effect on the formation energy, which can differ much between functionals.", "The hull is built from a list of measured and predicted phases of these elements, in the same method. Most of those were relaxed by a learned potential and then loosely by DFT, which in a few left the potential's cell as it was.", "In our tests the cohesive energies of 22 transition metals missed by 0.4 eV per atom on average, and a compound carries its elements' errors in proportion.", "In our tests the cohesive energies of Th to Cm missed by up to 1 eV per atom.", "The states at the Fermi level are averaged over about 0.1 eV.", "Our list of phases has no other structure of this formula, so none was compared.", "A partly filled 5f shell has several states in r²SCAN, and a calculation can end in one that is up to 0.1 eV per atom above the lowest, with another gap and another ranking of the magnetic orders. In our tests, r²SCAN's volumes for metals with moments on uranium ran from 4% too small to 7% too large.", "The moments on uranium are the spins alone, without the orbital moment, which opposes the spin and is usually as large or larger. The real moments on uranium, and their order, may be quite different, and in many such metals they vanish.", "Uranium has no stable isotope, so this crystal is radioactive.", "DFT can miss strong correlation in the 5f bands of uranium, so the real states at the Fermi level may be quite different.", "r²SCAN can give a metal moments that are too large, or that the real one lacks, and can choose the wrong order."], "structure": {"cell": {"a": 5.438, "c": 8.829}, "sites": [["U", "4f", "1/3", "2/3", 0.0486], ["Os", "2a", 0, 0, 0], ["Al", "6h", 0.8377, 0.6754, 0.25]], "relaxed_in": "r²SCAN", "before_relaxation": {"source": "a calculated one from the Materials Project", "space_group": "P6_3/mmc", "cell": {"a": 5.343, "c": 8.893}, "sites": [["U", "4f", "1/3", "2/3", 0.0517], ["Os", "2a", 0, 0, 0], ["Al", "6h", 0.8345, 0.669, 0.25]]}}, "values": {"formation_energy_eV_per_atom": -0.402, "energy_above_hull_meV_per_atom": 0, "cohesive_energy_eV_per_atom": 5.37, "band_gap_eV": 0.0, "states_at_fermi_level_per_eV_per_atom": 0.83, "unenhanced_sommerfeld_coefficient_mJ_per_K2_per_mol_of_atoms": 1.96, "density_g_per_cm3": 10.97, "volume_Å3_per_atom": 18.84, "magnetic_order": "ferromagnetic", "kind_of_order_is_decided_in_this_method": true, "net_moment_μB_per_formula_unit": 5.69, "formation_energy_with_spin_orbit_eV_per_atom": -0.423, "band_gap_with_spin_orbit_eV": 0.0, "states_at_fermi_level_with_spin_orbit_per_eV_per_atom": 0.71, "dimensions_of_bonding": 3, "is_polar": false, "nearest_neighbours_Å": {"Al–Al": 2.65, "Os–Al": 2.68, "U–Al": 3.09}, "neighbours": {"U": "9 Al (3 at 3.09 and 6 at 3.25 Å), 3 Os at 3.17 Å and 4 U (3 at 3.25 and 1 at 3.56 Å)", "Os": "6 Al at 2.68 Å and 6 U at 3.17 Å [icosahedron]", "Al": "4 Al (2 at 2.65 and 2 at 2.79 Å), 2 Os at 2.68 Å and 6 U (2 at 3.09 and 4 at 3.25 Å) [icosahedron]"}, "lowest_mixture_of_other_formulas": [{"formula": "OsAl2", "space_group": "I4/mmm", "share_of_atoms": 0.5, "formation_energy_eV_per_atom": -0.632, "structure_is_from": "the Materials Project"}, {"formula": "UAl2", "space_group": "P6_3/mmc", "share_of_atoms": 0.25, "formation_energy_eV_per_atom": -0.279, "structure_is_from": "the Materials Project"}, {"formula": "U", "share_of_atoms": 0.25}], "energy_above_that_mixture_meV_per_atom": -16}, "measured": ["Measured: density 11.65 g/cm³ (MgZn2 type (C14), X-ray density)."], "notes_on_the_results": {"notes": ["The formation energy is relative to α-U, hcp Os and fcc Al.", "The relaxed crystal is itself among the listed phases, one from the Materials Project, and the Materials Project or the COD lists a sample in its space group."]}, "run_times": {"relaxation_and_ground_state": ["r²SCAN single point, 7 runs (12 atoms): from 12 s (245 k-points, light settings) to 54 s (245 k-points, spin-polarised, light settings) on 4 vCPUs (AMD EPYC), summing to 4.2 min.", "r²SCAN single point, 11 runs (spin-polarised): from 23 s (12 atoms, 8×8×8 k-mesh, light settings) to 3.5 min (48 atoms, 80 k-points, light settings) on 16 vCPUs, summing to 14 min.", "r²SCAN relaxation, 4 runs (spin-polarised): from 79 s (12 atoms, 245 k-points, 5 steps) to 2.2 min (24 atoms, 90 k-points, 4 steps) on 16 vCPUs, summing to 6.6 min.", "r²SCAN single point with band energies (12 atoms, 600 k-points, bands at 95 k-points, spin-polarised): 52 s on 16 vCPUs (AMD EPYC).", "r²SCAN single point with density of states (12 atoms, 108 k-points, 864-point k-mesh for the density of states, spin-polarised): 25 s on 16 vCPUs (AMD EPYC).", "r²SCAN+SOC single point with density of states (12 atoms, 108 k-points, 864-point k-mesh for the density of states): 3.1 min on 16 vCPUs (AMD EPYC).", "Together these used 6.8 vCPU-hours."]}}